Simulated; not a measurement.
{"formula": "Hg2ReO5", "space_group": "P-1", "property": "effective masses", "method": {"name": "r²SCAN+rVV10 without spin–orbit coupling or phonons, as the bare bands' conductivity masses, averaged over each edge's carriers at 300 K", "program": "The DFT code and BoltzTraP2 26.3.1", "known_error": "In our tests against HSE06 with spin–orbit coupling, r²SCAN's mean masses were 8% off for the electrons of 12 semiconductors and 13% off for the holes of nine, which were mostly too light."}, "notes": ["A carrier's mass is the harmonic mean over directions.", "The distance to the next band is the least at one k-point, among the states within 0.1 eV of the edge.", "Coordinates of k are in the reciprocal axes of the conventional cell.", "The remaining notes are on the crystal's structure and ground state.", "The gap in r²SCAN+rVV10 is typically 20 to 30% too narrow, by our tests."], "values": {"electron_mass_mₑ": 0.52, "electron_masses_by_direction_mₑ": {"at 19° from the normal to the ab plane": 0.29, "at 17° from [1−11]": 0.7, "at 8° from [110]": 1.1}, "electron_mass_within_layers_mₑ": 0.42, "electron_density_of_states_mass_mₑ": 0.59, "effective_density_of_conduction_states_at_300_K_per_cm3": 1.1e+19, "conduction_bottom_at": "zone-boundary point k = (0, 0, 0.5)", "distance_to_the_next_conduction_band_eV": 1.15, "hole_mass_mₑ": 2.6, "hole_masses_by_direction_mₑ": {"at 14° from b": 1.3, "at 15° from a": 5.1, "at 19° from the normal to the ab plane": 6.3}, "hole_mass_within_layers_mₑ": 3.0, "hole_density_of_states_mass_mₑ": 3.3, "effective_density_of_valence_states_at_300_K_per_cm3": 1.5e+20, "valence_top_at": "zone-boundary point k = (0.5, −0.5, 0.5)", "distance_to_the_next_valence_band_eV": 0.66}, "structure": {"cell": {"a": 7.762, "b": 8.936, "c": 8.973, "alpha": 113.8, "beta": 90.5, "gamma": 101.75}, "sites": [["Hg", "1a", 0, 0, 0], ["Hg", "1e", 0.5, 0.5, 0], ["Hg", "2i", 0.1239, 0.0669, 0.3891], ["Hg", "2i", 0.1485, 0.6868, 0.0304], ["Hg", "2i", 0.1986, 0.3024, 0.6745], ["Re", "2i", 0.2215, 0.5007, 0.3579], ["Re", "2i", 0.4085, 0.9626, 0.7668], ["O", "2i", 0.0257, 0.8777, 0.1469], ["O", "2i", 0.113, 0.6175, 0.2905], ["O", "2i", 0.1225, 0.2897, 0.2482], ["O", "2i", 0.207, 0.5526, 0.5639], ["O", "2i", 0.2434, 0.4754, 0.9282], ["O", "2i", 0.247, 0.9118, 0.6106], ["O", "2i", 0.3113, 0.9271, 0.9273], ["O", "2i", 0.4399, 0.5373, 0.3193], ["O", "2i", 0.4378, 0.1573, 0.3049], ["O", "2i", 0.4898, 0.8259, 0.1696]], "relaxed_in": "r²SCAN+rVV10", "starting_structure": "a calculated one from the Materials Project"}, "ground_state": {"method": "r²SCAN+rVV10", "program": "dft", "energy_above_hull_meV_per_atom": 6, "magnetic_order": "none"}, "run_times": {"this_property": ["r²SCAN+rVV10 single point with band energies, 5 runs (32 atoms, 18 k-points): from 29 s (bands at 61 k-points) to 69 s (bands at 320 k-points) on 16 vCPUs (AMD EPYC), summing to 4.5 min.", "BoltzTraP2, band interpolation and Boltzmann transport (32 atoms, 2 bands, 585 irreducible k-points): 5 s on 4 vCPUs (Intel Xeon).", "Together these used 72 vCPU-minutes."]}}